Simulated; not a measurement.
{"formula": "NH4La(SO4)2", "space_group": "P2_1/m", "property": "shifts of the vibrations at Γ with pressure", "method": {"name": "harmonic modes at Γ, from force constants by perturbation theory in r²SCAN, in cells with 2% less and more volume, with the shape and atoms relaxed", "program": "The DFT code, with our own scripts for the modes and their slopes", "known_error": "In our tests on 14 insulators without moments, half of 62 measured slopes, all under 10 cm⁻¹ per GPa, were met within 0.4, and nine in ten within 1.1."}, "notes": ["A Grüneisen parameter is −d ln ν/d ln V, and a slope is that times the frequency over the bulk modulus, both at zero pressure and 0 K.", "A line whose frequency is imaginary or zero is given no shift.", "Under 50 cm⁻¹ neither a Grüneisen parameter nor a slope counts as a value, since a small error in the forces can change them much.", "In our tests, two codes' Grüneisen parameters differed by up to 0.15 for lines above 170 cm⁻¹, and mostly by up to 0.4 for those from 90 to 150, and none under 90 was compared. For a line near 90 cm⁻¹ that pressure softens fast, they were −5.9 and −4.4.", "Polar modes are taken at their transverse frequencies.", "The cell's angles change too, so the axes' changes needn't add up to the volume's.", "A negative frequency is an imaginary one.", "The remaining notes are on the crystal's structure and ground state.", "The gap in r²SCAN is typically 20 to 30% too narrow, by our tests."], "caution": "Some of these results are doubtful; see the notes after them.", "structure": {"cell": {"a": 7.118, "b": 5.442, "c": 9.283, "beta": 98.46}, "sites": [["N", "2e", 0.1899, 0.25, 0.2043], ["H", "2e", 0.182, 0.25, 0.3134], ["H", "2e", 0.3306, 0.25, 0.1886], ["H", "4f", 0.1221, 0.0982, 0.1571], ["La", "2e", 0.2992, 0.25, 0.726], ["S", "2e", 0.6943, 0.25, 0.0702], ["S", "2e", 0.7768, 0.25, 0.5675], ["O", "2e", 0.566, 0.25, 0.9316], ["O", "2e", 0.5866, 0.25, 0.1972], ["O", "2e", 0.5962, 0.25, 0.6276], ["O", "2e", 0.9364, 0.25, 0.6894], ["O", "4f", 0.1852, 0.5268, 0.9178], ["O", "4f", 0.2127, 0.5267, 0.521]], "relaxed_in": "r²SCAN", "starting_structure": "a calculated one from the Materials Project"}, "values": {"highest_mode_slope_cm-1_per_GPa": null, "highest_mode_gruneisen_parameter": null, "least_gruneisen_parameter_of_modes_from_50_cm-1": null, "modes": [{"frequency_cm-1": -104, "symmetry": "Au", "allowed_in": "infrared", "gruneisen_parameter": null, "slope_cm-1_per_GPa": null, "kinetic_energy_and_motion": "H 56%, O 42%; turns NH₄ groups"}, {"frequency_cm-1": -94, "symmetry": "Bg", "allowed_in": "Raman", "gruneisen_parameter": null, "slope_cm-1_per_GPa": null, "kinetic_energy_and_motion": "O 50%, H 47%"}, {"frequency_cm-1": 47, "symmetry": "Au", "allowed_in": "infrared", "gruneisen_parameter": null, "slope_cm-1_per_GPa": null, "kinetic_energy_and_motion": "O 62%, La 17%; stretches La–O"}, {"frequency_cm-1": 48, "symmetry": "Bg", "allowed_in": "Raman", "gruneisen_parameter": null, "slope_cm-1_per_GPa": null, "kinetic_energy_and_motion": "La 45%, O 43%"}, {"frequency_cm-1": 78, "symmetry": "Ag", "allowed_in": "Raman", "gruneisen_parameter": null, "slope_cm-1_per_GPa": null, "kinetic_energy_and_motion": "La 61%, O 24%"}, {"frequency_cm-1": 83, "symmetry": "Bg", "allowed_in": "Raman", "gruneisen_parameter": null, "slope_cm-1_per_GPa": null, "kinetic_energy_and_motion": "O 80%; turns SO₄ groups"}, {"frequency_cm-1": 88, "symmetry": "Bg", "allowed_in": "Raman", "gruneisen_parameter": null, "slope_cm-1_per_GPa": null, "kinetic_energy_and_motion": "O 72%; turns SO₄ groups"}, {"frequency_cm-1": 94, "symmetry": "Bu", "allowed_in": "infrared", "gruneisen_parameter": null, "slope_cm-1_per_GPa": null, "kinetic_energy_and_motion": "O 62%, S 16%"}, {"frequency_cm-1": 98, "symmetry": "Ag", "allowed_in": "Raman", "gruneisen_parameter": null, "slope_cm-1_per_GPa": null, "kinetic_energy_and_motion": "O 57%"}, {"frequency_cm-1": 98, "symmetry": "Au", "allowed_in": "infrared", "gruneisen_parameter": null, "slope_cm-1_per_GPa": null, "kinetic_energy_and_motion": "O 68%, H 22%; turns SO₄ groups"}, {"frequency_cm-1": 113, "symmetry": "Ag", "allowed_in": "Raman", "gruneisen_parameter": null, "slope_cm-1_per_GPa": null, "kinetic_energy_and_motion": "O 56%, La 29%"}, {"frequency_cm-1": 113, "symmetry": "Au", "allowed_in": "infrared", "gruneisen_parameter": null, "slope_cm-1_per_GPa": null, "kinetic_energy_and_motion": "O 80%"}, {"frequency_cm-1": 117, "symmetry": "Bg", "allowed_in": "Raman", "gruneisen_parameter": null, "slope_cm-1_per_GPa": null, "kinetic_energy_and_motion": "O 46%, La 30%"}, {"frequency_cm-1": 119, "symmetry": "Bu", "allowed_in": "infrared", "gruneisen_parameter": null, "slope_cm-1_per_GPa": null, "kinetic_energy_and_motion": "O 43%, N 31%, S 16%"}, {"frequency_cm-1": 133, "symmetry": "Au", "allowed_in": "infrared", "gruneisen_parameter": null, "slope_cm-1_per_GPa": null, "kinetic_energy_and_motion": "O 45%, N 28%"}, {"frequency_cm-1": 134, "symmetry": "Ag", "allowed_in": "Raman", "gruneisen_parameter": null, "slope_cm-1_per_GPa": null, "kinetic_energy_and_motion": "N 38%, O 24%"}, {"frequency_cm-1": 137, "symmetry": "Bg", "allowed_in": "Raman", "gruneisen_parameter": null, "slope_cm-1_per_GPa": null, "kinetic_energy_and_motion": "O 57%, N 25%"}, {"frequency_cm-1": 139, "symmetry": "Bg", "allowed_in": "Raman", "gruneisen_parameter": null, "slope_cm-1_per_GPa": null, "kinetic_energy_and_motion": "O 50%, N 23%, H 20%"}, {"frequency_cm-1": 140, "symmetry": "Bu", "allowed_in": "infrared", "gruneisen_parameter": null, "slope_cm-1_per_GPa": null, "kinetic_energy_and_motion": "O 42%, N 38%"}, {"frequency_cm-1": 156, "symmetry": "Ag", "allowed_in": "Raman", "gruneisen_parameter": null, "slope_cm-1_per_GPa": null, "kinetic_energy_and_motion": "O 53%, N 19%, S 19%; shifts SO₄ groups"}, {"frequency_cm-1": 158, "symmetry": "Au", "allowed_in": "infrared", "gruneisen_parameter": null, "slope_cm-1_per_GPa": null, "kinetic_energy_and_motion": "O 72%; turns SO₄ groups"}, {"frequency_cm-1": 162, "symmetry": "Ag", "allowed_in": "Raman", "gruneisen_parameter": null, "slope_cm-1_per_GPa": null, "kinetic_energy_and_motion": "O 85%; turns SO₄ groups"}, {"frequency_cm-1": 164, "symmetry": "Bu", "allowed_in": "infrared", "gruneisen_parameter": null, "slope_cm-1_per_GPa": null, "kinetic_energy_and_motion": "O 83%; turns SO₄ groups"}, {"frequency_cm-1": 170, "symmetry": "Bu", "allowed_in": "infrared", "gruneisen_parameter": null, "slope_cm-1_per_GPa": null, "kinetic_energy_and_motion": "La 52%, O 37%; stretches La–O"}, {"frequency_cm-1": 182, "symmetry": "Au", "allowed_in": "infrared", "gruneisen_parameter": null, "slope_cm-1_per_GPa": null, "kinetic_energy_and_motion": "O 65%, H 21%"}, {"frequency_cm-1": 183, "symmetry": "Ag", "allowed_in": "Raman", "gruneisen_parameter": null, "slope_cm-1_per_GPa": null, "kinetic_energy_and_motion": "O 62%, S 29%; shifts SO₄ groups"}, {"frequency_cm-1": 190, "symmetry": "Bu", "allowed_in": "infrared", "gruneisen_parameter": null, "slope_cm-1_per_GPa": null, "kinetic_energy_and_motion": "O 46%, La 42%; stretches La–O"}, {"frequency_cm-1": 190, "symmetry": "Ag", "allowed_in": "Raman", "gruneisen_parameter": null, "slope_cm-1_per_GPa": null, "kinetic_energy_and_motion": "O 57%, La 25%, S 17%; shifts SO₄ groups"}, {"frequency_cm-1": 200, "symmetry": "Bg", "allowed_in": "Raman", "gruneisen_parameter": null, "slope_cm-1_per_GPa": null, "kinetic_energy_and_motion": "O 67%, N 15%"}, {"frequency_cm-1": 203, "symmetry": "Au", "allowed_in": "infrared", "gruneisen_parameter": null, "slope_cm-1_per_GPa": null, "kinetic_energy_and_motion": "O 47%, N 31%, H 18%"}, {"frequency_cm-1": 206, "symmetry": "Bu", "allowed_in": "infrared", "gruneisen_parameter": null, "slope_cm-1_per_GPa": null, "kinetic_energy_and_motion": "O 58%, S 30%; shifts SO₄ groups"}, {"frequency_cm-1": 212, "symmetry": "Ag", "allowed_in": "Raman", "gruneisen_parameter": null, "slope_cm-1_per_GPa": null, "kinetic_energy_and_motion": "N 39%, O 23%, La 18%"}, {"frequency_cm-1": 214, "symmetry": "Bg", "allowed_in": "Raman", "gruneisen_parameter": null, "slope_cm-1_per_GPa": null, "kinetic_energy_and_motion": "O 58%, H 21%"}, {"frequency_cm-1": 216, "symmetry": "Bu", "allowed_in": "infrared", "gruneisen_parameter": null, "slope_cm-1_per_GPa": null, "kinetic_energy_and_motion": "N 50%, O 29%, H 15%; shifts NH₄ groups"}, {"frequency_cm-1": 227, "symmetry": "Ag", "allowed_in": "Raman", "gruneisen_parameter": null, "slope_cm-1_per_GPa": null, "kinetic_energy_and_motion": "La 31%, O 31%, N 24%"}, {"frequency_cm-1": 247, "symmetry": "Bg", "allowed_in": "Raman", "gruneisen_parameter": null, "slope_cm-1_per_GPa": null, "kinetic_energy_and_motion": "H 80%, O 18%; turns NH₄ groups"}, {"frequency_cm-1": 256, "symmetry": "Au", "allowed_in": "infrared", "gruneisen_parameter": null, "slope_cm-1_per_GPa": null, "kinetic_energy_and_motion": "H 72%, O 26%; turns NH₄ groups"}, {"frequency_cm-1": 320, "symmetry": "Ag", "allowed_in": "Raman", "gruneisen_parameter": null, "slope_cm-1_per_GPa": null, "kinetic_energy_and_motion": "H 93%; turns NH₄ groups"}, {"frequency_cm-1": 323, "symmetry": "Bu", "allowed_in": "infrared", "gruneisen_parameter": null, "slope_cm-1_per_GPa": null, "kinetic_energy_and_motion": "H 93%; turns NH₄ groups"}, {"frequency_cm-1": 423, "symmetry": "Au", "allowed_in": "infrared", "gruneisen_parameter": null, "slope_cm-1_per_GPa": null, "kinetic_energy_and_motion": "O 100%; bends SO₄ groups"}, {"frequency_cm-1": 429, "symmetry": "Ag", "allowed_in": "Raman", "gruneisen_parameter": null, "slope_cm-1_per_GPa": null, "kinetic_energy_and_motion": "O 98%; bends SO₄ groups"}, {"frequency_cm-1": 430, "symmetry": "Bu", "allowed_in": "infrared", "gruneisen_parameter": null, "slope_cm-1_per_GPa": null, "kinetic_energy_and_motion": "O 99%; bends SO₄ groups"}, {"frequency_cm-1": 441, "symmetry": "Ag", "allowed_in": "Raman", "gruneisen_parameter": null, "slope_cm-1_per_GPa": null, "kinetic_energy_and_motion": "O 98%; bends SO₄ groups"}, {"frequency_cm-1": 446, "symmetry": "Bg", "allowed_in": "Raman", "gruneisen_parameter": null, "slope_cm-1_per_GPa": null, "kinetic_energy_and_motion": "O 100%; bends SO₄ groups"}, {"frequency_cm-1": 453, "symmetry": "Bg", "allowed_in": "Raman", "gruneisen_parameter": null, "slope_cm-1_per_GPa": null, "kinetic_energy_and_motion": "O 100%; bends SO₄ groups"}, {"frequency_cm-1": 457, "symmetry": "Bu", "allowed_in": "infrared", "gruneisen_parameter": null, "slope_cm-1_per_GPa": null, "kinetic_energy_and_motion": "O 98%; bends SO₄ groups"}, {"frequency_cm-1": 459, "symmetry": "Au", "allowed_in": "infrared", "gruneisen_parameter": null, "slope_cm-1_per_GPa": null, "kinetic_energy_and_motion": "O 100%; bends SO₄ groups"}, {"frequency_cm-1": 591, "symmetry": "Bu", "allowed_in": "infrared", "gruneisen_parameter": null, "slope_cm-1_per_GPa": null, "kinetic_energy_and_motion": "O 73%, S 26%; bends SO₄ groups"}, {"frequency_cm-1": 592, "symmetry": "Au", "allowed_in": "infrared", "gruneisen_parameter": null, "slope_cm-1_per_GPa": null, "kinetic_energy_and_motion": "O 74%, S 25%; bends SO₄ groups"}, {"frequency_cm-1": 596, "symmetry": "Ag", "allowed_in": "Raman", "gruneisen_parameter": null, "slope_cm-1_per_GPa": null, "kinetic_energy_and_motion": "O 75%, S 25%; bends SO₄ groups"}, {"frequency_cm-1": 599, "symmetry": "Bu", "allowed_in": "infrared", "gruneisen_parameter": null, "slope_cm-1_per_GPa": null, "kinetic_energy_and_motion": "O 76%, S 23%; bends SO₄ groups"}, {"frequency_cm-1": 607, "symmetry": "Bg", "allowed_in": "Raman", "gruneisen_parameter": null, "slope_cm-1_per_GPa": null, "kinetic_energy_and_motion": "O 77%, S 23%; bends SO₄ groups"}, {"frequency_cm-1": 611, "symmetry": "Ag", "allowed_in": "Raman", "gruneisen_parameter": null, "slope_cm-1_per_GPa": null, "kinetic_energy_and_motion": "O 79%, S 21%; bends SO₄ groups"}, {"frequency_cm-1": 616, "symmetry": "Bu", "allowed_in": "infrared", "gruneisen_parameter": null, "slope_cm-1_per_GPa": null, "kinetic_energy_and_motion": "O 71%, S 29%; bends SO₄ groups"}, {"frequency_cm-1": 616, "symmetry": "Au", "allowed_in": "infrared", "gruneisen_parameter": null, "slope_cm-1_per_GPa": null, "kinetic_energy_and_motion": "O 71%, S 28%; bends SO₄ groups"}, {"frequency_cm-1": 620, "symmetry": "Ag", "allowed_in": "Raman", "gruneisen_parameter": null, "slope_cm-1_per_GPa": null, "kinetic_energy_and_motion": "O 76%, S 23%; bends SO₄ groups"}, {"frequency_cm-1": 621, "symmetry": "Bg", "allowed_in": "Raman", "gruneisen_parameter": null, "slope_cm-1_per_GPa": null, "kinetic_energy_and_motion": "O 73%, S 26%; bends SO₄ groups"}, {"frequency_cm-1": 637, "symmetry": "Bu", "allowed_in": "infrared", "gruneisen_parameter": null, "slope_cm-1_per_GPa": null, "kinetic_energy_and_motion": "O 80%, S 19%; bends SO₄ groups"}, {"frequency_cm-1": 639, "symmetry": "Ag", "allowed_in": "Raman", "gruneisen_parameter": null, "slope_cm-1_per_GPa": null, "kinetic_energy_and_motion": "O 78%, S 21%; bends SO₄ groups"}, {"frequency_cm-1": 985, "symmetry": "Bu", "allowed_in": "infrared", "gruneisen_parameter": null, "slope_cm-1_per_GPa": null, "kinetic_energy_and_motion": "O 97%; stretches S–O symmetrically"}, {"frequency_cm-1": 987, "symmetry": "Ag", "allowed_in": "Raman", "gruneisen_parameter": null, "slope_cm-1_per_GPa": null, "kinetic_energy_and_motion": "O 96%; stretches S–O symmetrically"}, {"frequency_cm-1": 1031, "symmetry": "Bu", "allowed_in": "infrared", "gruneisen_parameter": null, "slope_cm-1_per_GPa": null, "kinetic_energy_and_motion": "O 98%; stretches S–O symmetrically"}, {"frequency_cm-1": 1036, "symmetry": "Ag", "allowed_in": "Raman", "gruneisen_parameter": null, "slope_cm-1_per_GPa": null, "kinetic_energy_and_motion": "O 97%; stretches S–O symmetrically"}, {"frequency_cm-1": 1063, "symmetry": "Ag", "allowed_in": "Raman", "gruneisen_parameter": null, "slope_cm-1_per_GPa": null, "kinetic_energy_and_motion": "O 61%, S 38%; stretches S–O antisymmetrically"}, {"frequency_cm-1": 1070, "symmetry": "Bu", "allowed_in": "infrared", "gruneisen_parameter": null, "slope_cm-1_per_GPa": null, "kinetic_energy_and_motion": "O 57%, S 42%; stretches S–O antisymmetrically"}, {"frequency_cm-1": 1092, "symmetry": "Au", "allowed_in": "infrared", "gruneisen_parameter": null, "slope_cm-1_per_GPa": null, "kinetic_energy_and_motion": "O 57%, S 43%; stretches S–O antisymmetrically"}, {"frequency_cm-1": 1098, "symmetry": "Au", "allowed_in": "infrared", "gruneisen_parameter": null, "slope_cm-1_per_GPa": null, "kinetic_energy_and_motion": "O 54%, S 45%; stretches S–O antisymmetrically"}, {"frequency_cm-1": 1101, "symmetry": "Bu", "allowed_in": "infrared", "gruneisen_parameter": null, "slope_cm-1_per_GPa": null, "kinetic_energy_and_motion": "O 57%, S 42%; stretches S–O antisymmetrically"}, {"frequency_cm-1": 1105, "symmetry": "Bg", "allowed_in": "Raman", "gruneisen_parameter": null, "slope_cm-1_per_GPa": null, "kinetic_energy_and_motion": "O 55%, S 44%; stretches S–O antisymmetrically"}, {"frequency_cm-1": 1105, "symmetry": "Ag", "allowed_in": "Raman", "gruneisen_parameter": null, "slope_cm-1_per_GPa": null, "kinetic_energy_and_motion": "O 56%, S 44%; stretches S–O antisymmetrically"}, {"frequency_cm-1": 1109, "symmetry": "Ag", "allowed_in": "Raman", "gruneisen_parameter": null, "slope_cm-1_per_GPa": null, "kinetic_energy_and_motion": "O 56%, S 44%; stretches S–O antisymmetrically"}, {"frequency_cm-1": 1114, "symmetry": "Bg", "allowed_in": "Raman", "gruneisen_parameter": null, "slope_cm-1_per_GPa": null, "kinetic_energy_and_motion": "O 54%, S 46%; stretches S–O antisymmetrically"}, {"frequency_cm-1": 1125, "symmetry": "Bu", "allowed_in": "infrared", "gruneisen_parameter": null, "slope_cm-1_per_GPa": null, "kinetic_energy_and_motion": "O 58%, S 42%; stretches S–O antisymmetrically"}, {"frequency_cm-1": 1163, "symmetry": "Ag", "allowed_in": "Raman", "gruneisen_parameter": null, "slope_cm-1_per_GPa": null, "kinetic_energy_and_motion": "O 56%, S 44%; stretches S–O antisymmetrically"}, {"frequency_cm-1": 1228, "symmetry": "Bu", "allowed_in": "infrared", "gruneisen_parameter": null, "slope_cm-1_per_GPa": null, "kinetic_energy_and_motion": "O 56%, S 40%; stretches S–O antisymmetrically"}, {"frequency_cm-1": 1440, "symmetry": "Ag", "allowed_in": "Raman", "gruneisen_parameter": null, "slope_cm-1_per_GPa": null, "kinetic_energy_and_motion": "H 86%; bends NH₄ groups"}, {"frequency_cm-1": 1451, "symmetry": "Au", "allowed_in": "infrared", "gruneisen_parameter": null, "slope_cm-1_per_GPa": null, "kinetic_energy_and_motion": "H 86%; bends NH₄ groups"}, {"frequency_cm-1": 1454, "symmetry": "Bg", "allowed_in": "Raman", "gruneisen_parameter": null, "slope_cm-1_per_GPa": null, "kinetic_energy_and_motion": "H 86%; bends NH₄ groups"}, {"frequency_cm-1": 1464, "symmetry": "Bu", "allowed_in": "infrared", "gruneisen_parameter": null, "slope_cm-1_per_GPa": null, "kinetic_energy_and_motion": "H 84%; bends NH₄ groups"}, {"frequency_cm-1": 1480, "symmetry": "Bu", "allowed_in": "infrared", "gruneisen_parameter": null, "slope_cm-1_per_GPa": null, "kinetic_energy_and_motion": "H 85%; bends NH₄ groups"}, {"frequency_cm-1": 1484, "symmetry": "Ag", "allowed_in": "Raman", "gruneisen_parameter": null, "slope_cm-1_per_GPa": null, "kinetic_energy_and_motion": "H 86%; bends NH₄ groups"}, {"frequency_cm-1": 1694, "symmetry": "Bg", "allowed_in": "Raman", "gruneisen_parameter": null, "slope_cm-1_per_GPa": null, "kinetic_energy_and_motion": "H 100%; bends NH₄ groups"}, {"frequency_cm-1": 1698, "symmetry": "Au", "allowed_in": "infrared", "gruneisen_parameter": null, "slope_cm-1_per_GPa": null, "kinetic_energy_and_motion": "H 100%; bends NH₄ groups"}, {"frequency_cm-1": 1729, "symmetry": "Ag", "allowed_in": "Raman", "gruneisen_parameter": null, "slope_cm-1_per_GPa": null, "kinetic_energy_and_motion": "H 100%; bends NH₄ groups"}, {"frequency_cm-1": 1729, "symmetry": "Bu", "allowed_in": "infrared", "gruneisen_parameter": null, "slope_cm-1_per_GPa": null, "kinetic_energy_and_motion": "H 100%; bends NH₄ groups"}, {"frequency_cm-1": 3201, "symmetry": "Ag", "allowed_in": "Raman", "gruneisen_parameter": null, "slope_cm-1_per_GPa": null, "kinetic_energy_and_motion": "H 94%; stretches N–H"}, {"frequency_cm-1": 3203, "symmetry": "Bu", "allowed_in": "infrared", "gruneisen_parameter": null, "slope_cm-1_per_GPa": null, "kinetic_energy_and_motion": "H 94%; stretches N–H"}, {"frequency_cm-1": 3397, "symmetry": "Ag", "allowed_in": "Raman", "gruneisen_parameter": null, "slope_cm-1_per_GPa": null, "kinetic_energy_and_motion": "H 97%; stretches N–H"}, {"frequency_cm-1": 3397, "symmetry": "Bu", "allowed_in": "infrared", "gruneisen_parameter": null, "slope_cm-1_per_GPa": null, "kinetic_energy_and_motion": "H 97%; stretches N–H"}, {"frequency_cm-1": 3457, "symmetry": "Au", "allowed_in": "infrared", "gruneisen_parameter": null, "slope_cm-1_per_GPa": null, "kinetic_energy_and_motion": "H 92%; stretches N–H antisymmetrically"}, {"frequency_cm-1": 3462, "symmetry": "Bg", "allowed_in": "Raman", "gruneisen_parameter": null, "slope_cm-1_per_GPa": null, "kinetic_energy_and_motion": "H 92%; stretches N–H antisymmetrically"}, {"frequency_cm-1": 3463, "symmetry": "Bu", "allowed_in": "infrared", "gruneisen_parameter": null, "slope_cm-1_per_GPa": null, "kinetic_energy_and_motion": "H 92%; stretches N–H antisymmetrically"}, {"frequency_cm-1": 3466, "symmetry": "Ag", "allowed_in": "Raman", "gruneisen_parameter": null, "slope_cm-1_per_GPa": null, "kinetic_energy_and_motion": "H 92%; stretches N–H antisymmetrically"}], "bulk_modulus_GPa": 42, "percent_change_of_axes_for_1_percent_of_volume": {"a": 0.27, "b": 0.33, "c": 0.47}}, "ground_state": {"method": "r²SCAN", "program": "dft", "energy_above_hull_meV_per_atom": 0, "magnetic_order": "none"}, "notes_on_the_results": {"notes": ["The lines at 48, 88, 94, 98, 113, 162, 164, 182, 247, 256, 320, 323, 1440 and 1464 cm⁻¹ move too unevenly on the two sides to have a single slope. Squeezing and stretching give Grüneisen parameters of 3.15 and −0.69 at 48 cm⁻¹; 3.04 and 1.31 at 88 cm⁻¹; 2.46 and −0.01 at 94 cm⁻¹; 0.54 and −1.32 at 98 cm⁻¹; 2.80 and 1.24 at 113 cm⁻¹; 2.25 and 1.25 at 162 cm⁻¹; 1.39 and 0.46 at 164 cm⁻¹; 1.51 and 0.36 at 182 cm⁻¹; 2.35 and 1.09 at 247 cm⁻¹; 2.03 and 0.87 at 256 cm⁻¹; 2.07 and −1.72 at 320 cm⁻¹; 2.27 and −1.40 at 323 cm⁻¹; 0.03 and −0.14 at 1440 cm⁻¹; 0.10 and −0.04 at 1464 cm⁻¹. Any other figure for such a line is the mean of the two sides', and counts as no value.", "An imaginary frequency means that in r²SCAN the crystal would distort along that vibration. Moving the atoms along the vibration at 104i cm⁻¹ would lower the space group to P2_1.", "No shift counts as a value, since the structure is unstable as calculated.", "Its harmonic spectrum, by frozen waves, has a mode of 106i cm⁻¹ at Γ, so the crystal may distort at 0 K, and all of this is for the undistorted structure."]}, "run_times": {"this_property": ["r²SCAN relaxation in a fixed cell, 9 runs (32 atoms, 120 k-points): from 15 s (1 step) to 48 s (9 steps) on 16 vCPUs (AMD EPYC), summing to 4.8 min.", "r²SCAN DFPT Γ-point phonons with their ground state, 3 runs (32 atoms, 36 k-points): 71 s to 1.7 min each on 16 vCPUs (Intel Xeon), summing to 4.1 min.", "Together these used 2.4 vCPU-hours."]}}